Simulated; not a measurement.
{"formula": "YbVO4", "space_group": "I4_1/amd", "property": "a calculation that gave no result", "of": "the optical frequencies, with the atoms that move in each", "method": {"name": "lattice dynamics at Γ, starting from the crystal as relaxed in BEEF-vdW", "program": "VASP 6.6.1", "in_general": "The harmonic frequencies at the zone centre of the primitive cell are calculated in the ground state's own method and magnetic order, for a metal or an insulator. They leave out the longitudinal shift, anharmonicity and the rest of the zone, so they can't show that a crystal is stable. Against 15 or more crystals' measurements, r²SCAN's and HSE06's highest frequency was typically 2 or 3% off, more if soft. Our DFT code gives the force constants, or VASP the forces on displaced atoms, from which our own scripts take them. The scripts impose the crystal's symmetry and the acoustic sum rule, and find the modes."}, "notes": ["Its times may leave out other runs that it had begun."], "structure": {"origin_choice": 2, "cell": {"a": 7.2, "c": 6.34}, "sites": [["Yb", "4a", 0, 0.75, 0.125], ["V", "4b", 0, 0.25, 0.375], ["O", "16h", 0, 0.0652, 0.2027]], "relaxed_in": "BEEF-vdW", "starting_structure": "a calculated one from the Materials Project"}, "notes_on_the_results": {"notes": ["It was stopped before it finished."]}, "run_times": {"this_calculation": ["VASP, BEEF-vdW forces in one displaced cell for Γ phonons, unfinished (12 atoms, 576 k-points, spin-polarised): 4.0 h on 16 vCPUs (AMD EPYC)."]}}